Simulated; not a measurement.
{"formula": "Nb9O21(PO4)", "space_group": "I-4", "property": "doping limits", "method": {"name": "r²SCAN supercells of the charged native defects, at one k-point, corrected for their size, and set against HSE06's band edges", "program": "VASP 6.6.1, with our DFT code for the band edges and the permittivity, and pydefect 0.10.1 for the correction", "known_error": "Where two crystals' limits differed by 0.75 eV or more, the one with the lower value had reached the higher measured carrier density in 26 of 26 p-type pairs, mostly against three oxides, and 36 of 47 n-type ones, and in wide gaps the limits can be too hopeful by 0.7 eV or more."}, "notes": ["A limit is the Fermi level at which the first of these native defects costs nothing, and says nothing of whether a dopant dissolves or is shallow.", "Aligned by the mean electrostatic potential, HSE06's valence-band top lies 0.72 eV below r²SCAN's, and its conduction-band bottom 0.31 eV above r²SCAN's, whose gap is 2.65 eV with the supercell's settings. HSE06 can make a gap this wide too narrow, and both limits too hopeful. In our tests the limits were up to 0.7 eV too hopeful in main-group oxides and nitrides, and the gaps fell shortest in salts, while those of titanates and a tantalate were about right. The chemical potentials are bounded by the crystal's competing phases, calculated in our DFT code with r²SCAN at 0 K, and by O₂ at 1000 K and 1 bar, with free energies from CODATA and the NIST-JANAF tables. Any lower form of its own formula is ignored.", "The remaining notes are on the crystal's structure and ground state.", "The gap in r²SCAN is typically 20 to 30% too narrow, by our tests."], "caution": "Some of these results are doubtful; see the notes after them.", "structure": {"cell": {"a": 15.671, "c": 3.823}, "sites": [["Nb", "2a", 0, 0, 0], ["Nb", "8g", 0.1093, 0.2181, -0.0068], ["Nb", "8g", 0.1131, 0.6709, -0.0036], ["P", "2c", 0, 0.5, 0.25], ["O", "2b", 0, 0, 0.5], ["O", "8g", 0.0106, 0.7198, -0.0097], ["O", "8g", 0.0508, 0.4352, 0.469], ["O", "8g", 0.053, 0.116, -0.0023], ["O", "8g", 0.1128, 0.252, 0.4912], ["O", "8g", 0.1554, 0.3553, -0.0095], ["O", "8g", 0.1753, 0.7799, 0.0175]], "relaxed_in": "r²SCAN", "starting_structure": "a measured one from the Crystallography Open Database"}, "values": {"host_band_gap_eV": 3.69, "p_type_limit_above_valence_band_eV": null, "n_type_limit_below_conduction_band_eV": -0.55, "growth_for_these_limits": "the best for each doping", "are_only_lower_bounds": true}, "ground_state": {"method": "r²SCAN", "program": "our DFT code", "energy_above_hull_meV_per_atom": 0, "magnetic_order": "none"}, "notes_on_the_results": {"notes": ["By its imaginary polar vibration the perfect crystal would distort at 0 K, and these numbers are for the undistorted form.", "The limits are from vacancies of Nb, P and O; the vacancy of a whole PO₄ ion; interstitial Nb, P and O; the antisites O on Nb, O on P, Nb on O and P on O. Of the sites of O, only three were calculated. Net charges are in brackets, with any spin. With its electrons paired, each is taken at its usual charges, or, if it has none, at growing charges of both signs, up to one that is too great for it, and beyond 4 only as far as its ions' full charges lead. Unpaired electrons are tried where one of those states has a level for them. A listed state needn't be the defect's stable one anywhere in the gap, and at a high charge may include carriers that the host traps beside it. No molecular ion was calculated as an interstitial. The supercell has 105 atoms, and its images lie 11.5 Å apart. There, at one mean-value k-point, away from Γ, VASP relaxed 135 defect structures with PBEsol, and then, with r²SCAN, each defect's best at each charge that it held. A relaxation stops, often at its first step in the second functional, once it is predicted to gain under 4 meV more in the first or 8 meV in the second, and that gain is counted. One that runs out of steps may have up to 50 meV left. The size correction (after Kumagai and Oba) uses a static permittivity taken as 49 to over 200 by axis. In our DFT code's perturbation theory with r²SCAN a polar vibration is imaginary, at 150i cm⁻¹, so the crystal has no static permittivity of its own, and that vibration is taken as real and very soft.", "p-type limit: not settled, since the whole cell rearranged around one form of P on O (7+), which might pin first. The structures that did settle put it at 1.80 eV or more, counted from the valence-band top into the gap. With the Fermi level at that value, Nb on O (7+) costs nothing. This is with chemical potentials, counted from the elements at 0 K, of −7.39 eV for Nb, −5.96 eV for P and −1.10 eV for O, in equilibrium with O₂ gas at 1000 K and 1 bar and solid NbO(PO₄) from the Materials Project.", "In that growth, with the Fermi level at the valence-band top, the formation energies, in the order in which the donors would pin it, are −12.63 eV for Nb on O (7+), −8.77 eV for interstitial Nb (5+), −11.60 eV for P on O (7+), −3.30 eV for the O vacancy (2+), −8.00 eV for interstitial P (5+), −4.60 eV for the PO₄ vacancy (3+), −8.79 eV for Nb on O (6+, spin 1/2), −7.80 eV for P on O (6+, spin 1/2), −6.34 eV for P on O (5+), −5.73 eV for Nb on O (5+), −1.44 eV for Nb on O (4+, spin 1/2), −0.20 eV for P on O (3+), 1.49 eV for Nb on O (3+), 3.47 eV for O on P (3+), 3.51 eV for O on P (2+, spin 3/2), 6.22 eV for O on P (+), 7.10 eV for O on Nb (+, spin 1), 7.35 eV for P on O (+) and 8.40 eV for Nb on O (+). Nb on O (7+) has 6 O at 1.94 to 2.30 Å, where O had 2 Nb at 1.83 to 2.00 Å (of which 2 Nb are now 3.36 to 3.44 Å away), and lies 2.7 Å off the site, and one O atom has moved 2.2 Å towards the defect's site.", "n-type limit: −0.55 eV, counted from the conduction-band bottom into the gap, and so inside the band. Only with the Fermi level there would the Nb vacancy (5−) cost nothing. In a gap this wide, the error in that edge leaves it open whether n-type doping is hindered. This is in the growth that favours n-type doping most, with chemical potentials, counted from the elements at 0 K, of −1.72 eV for Nb, −0.49 eV for P and −3.36 eV for O, in equilibrium with solid Nb₁₂O₂₉ from the Materials Project and solid NbP from the Materials Project.", "In that growth, with the Fermi level at the conduction-band bottom, the formation energies, in the order in which the acceptors would pin it, are 2.74 eV for the Nb vacancy (5−), 3.56 eV for the P vacancy (5−), 1.59 eV for interstitial O (2−), 5.03 eV for the Nb vacancy (4−, spin 1/2), 7.32 eV for O on Nb (5−), 5.99 eV for the P vacancy (4−, spin 1/2), 8.11 eV for O on P (5−), 8.88 eV for O on Nb (4−, spin 1/2), 9.08 eV for O on P (4−, spin 1/2), 2.98 eV for P on O (−), 9.64 eV for O on Nb (3−), 3.59 eV for interstitial O (−, spin 1/2), 11.00 eV for O on P (3−), 11.07 eV for O on Nb (2−, spin 1/2), 12.10 eV for O on P (2−, spin 1/2), 13.60 eV for O on Nb (−) and 14.22 eV for O on P (−). Around the Nb vacancy (5−), its 5 nearest O (at first 1.78 to 2.04 Å away) move about 0.05 Å outwards.", "O on Nb (3+) and O on Nb (2+) are left out, since each doesn't hold that charge here, and takes electrons from the valence band or from distant atoms. Nb on O (2+), P on O (2+), P on O (4+), O on Nb (7−), O on Nb (6−), O on P (7−), O on P (6−), Nb on O (−), P on O (3−) and P on O (2−) are left out, since each doesn't hold that charge here, and gives electrons to the conduction band or to distant atoms. Whether a defect holds a charge was tested only in PBEsol or r²SCAN, so a state that is left out might be held with the Fermi level between r²SCAN's band edge and HSE06's. The n-type limit lies beyond r²SCAN's own band edge, so such a state could pin the Fermi level sooner. Nb on P wasn't calculated, being neutral at the ions' usual charges. But such an added ion may take another charge, so a limit may be too hopeful.", "Another form of this crystal is 1 meV per atom lower, so this one may be unstable to a distortion that this supercell can't hold."]}, "run_times": {"this_property": ["Our DFT code, r²SCAN single point (35 atoms, 24 k-points): 21 s on 4 vCPUs (AMD EPYC).", "Our DFT code, HSE06 single point with band energies (35 atoms, 24 k-points, bands at 4 k-points): 5.2 min on 16 vCPUs (AMD EPYC).", "Our DFT code, r²SCAN single point with band energies (35 atoms, 40 k-points, bands at 4 k-points): 15 s on 16 vCPUs (AMD EPYC).", "Our DFT code, r²SCAN DFPT Γ-point phonons, permittivity and Born charges with their ground state (35 atoms, 40 k-points, further k-points of its own for the field's response): 3.6 min on 16 vCPUs (AMD EPYC).", "pydefect, finite-size charge corrections, 174 runs: 2 to 4 s each on 4 vCPUs, summing to 8.5 min.", "Its runs, timed or not, include those on the perfect crystal, and any on an element, but not those behind its hull of competing phases."]}}